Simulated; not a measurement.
{"formula": "Li3V(PO4)2", "space_group": "P-1", "property": "relaxed structure and formation energy", "method": {"name": "r²SCAN+U (U = 1 eV on V)", "program": "dft", "known_error": "On oxides and halides with a U in our tests, it missed measured formation enthalpies by 0.03 eV per atom and volumes by 1% on average. Its competing phases and elements may have used any of our builds. Put on one zero, their energies agreed within 0.13 meV per atom in nine of ten, but about one magnetic run in fifty ended in another state."}, "notes": ["A learned potential took the relaxation's first steps, and DFT finished it. No distortion of lower symmetry was looked for, except any that an order of spins or orbitals brings, so the crystal may be unstable against one.", "The hull is built from a list of measured and predicted phases of these elements, in the same method. Most of those were relaxed by a learned potential and then loosely by DFT, which in a few left the potential's cell as it was.", "The energies of the metals with a U, and of O₂, F₂ and Cl₂, each have a shift that is fitted to measured formation enthalpies.", "A label such as Li1 counts that element's sites, in the structure's order.", "The crystal's structure is within 0.1 Å of space group C2/m.", "The formation energy is relative to bcc Li, V's fitted energy, black P (measured enthalpies usually start from red P or else from white P, which lies higher) and O₂'s fitted energy.", "Our list of phases has no other structure of this formula, so none was compared.", "Its gap is called direct or indirect in the zone of the magnetic cell, which is twice as large as the crystal's primitive cell and folds its bands.", "In our tests on oxides, the gap in r²SCAN with a U missed measured ones by 0.5 eV on average, and was about as often too wide as too narrow.", "r²SCAN+U can choose the wrong magnetic order, or give one to a crystal that really has none.", "With a U, an order of the d orbitals can distort a crystal far more than it really does."], "caution": "Some of these results are doubtful; see the notes after them.", "values": {"formation_energy_eV_per_atom": -2.606, "energy_above_hull_meV_per_atom": 18, "band_gap_eV": 1.72, "gap_is_direct": false, "least_direct_gap_eV": 1.74, "density_g_per_cm3": 3.22, "volume_Å3_per_atom": 9.64, "magnetic_order": "antiferromagnetic", "kind_of_order_is_decided_in_this_method": true, "net_moment_μB_per_formula_unit": 0.0, "dimensions_of_bonding": 3, "is_polar": false, "nearest_neighbours_Å": {"P–O": 1.5, "Li–O": 1.9, "V–O": 1.97}, "neighbours": {"Li1": "6 O (2 at 2.02, 2 at 2.21 and 2 at 2.23 Å) [LiO₆ octahedron, uneven bonds, angles 82 to 98°]", "Li2": "4 O at 1.90 to 2.11 Å [LiO₄, with angles of 73 to 140°; 2 more O at 2.80 to 2.81 Å]", "V": "6 O (2 at 1.97, 2 at 2.04 and 2 at 2.08 Å) [VO₆ octahedron]", "P": "4 O (1 at 1.50, 1 at 1.55 and 2 at 1.56 Å)", "O1 and O4": "1 P at 1.56 Å, 2 Li at 2.08 to 2.23 Å and 1 V at 2.04 to 2.08 Å", "O2": "1 P at 1.55 Å, 1 V at 1.97 Å and 1 Li at 2.00 Å", "O3": "1 P at 1.50 Å and 2 Li at 1.90 and 2.02 Å"}, "shortest_distances_of_other_pairs_Å": {"Li–Li": 3.0, "Li–V": 3.08}, "lowest_mixture_of_other_formulas": [{"formula": "Li3PO4", "space_group": "Pmn2_1", "share_of_atoms": 0.571, "formation_energy_eV_per_atom": -2.662, "structure_is_from": "the Materials Project"}, {"formula": "VPO4", "space_group": "Cmcm", "share_of_atoms": 0.429, "formation_energy_eV_per_atom": -2.574, "structure_is_from": "the Materials Project"}], "energy_above_that_mixture_meV_per_atom": 18}, "structure": {"cell": {"a": 4.859, "b": 4.876, "c": 6.167, "alpha": 89.98, "beta": 89.46, "gamma": 67.44}, "sites": [["Li", "1a", 0, 0, 0], ["Li", "2i", 0.329, 0.3232, 0.2278], ["V", "1b", 0, 0, 0.5], ["P", "2i", 0.3509, 0.3513, 0.7388], ["O", "2i", 0.2399, 0.6965, 0.7331], ["O", "2i", 0.2412, 0.2431, 0.533], ["O", "2i", 0.2464, 0.2449, 0.9396], ["O", "2i", 0.301, 0.7632, 0.2692]], "relaxed_in": "r²SCAN+U (U = 1 eV on V)", "before_relaxation": {"source": "a calculated one from the Materials Project", "space_group": "C2/m", "cell": {"a": 8.176, "b": 5.468, "c": 6.276, "beta": 90.42}, "sites": [["Li", "2a", 0, 0, 0], ["Li", "4i", 0.3252, 0, 0.7732], ["V", "2c", 0, 0, 0.5], ["P", "4i", 0.3502, 0, 0.2633], ["O", "4i", 0.24, 0, 0.4668], ["O", "4i", 0.2456, 0, 0.0635], ["O", "8j", 0.0335, 0.2706, 0.7293]]}}, "notes_on_the_results": {"notes": ["The crystal's relaxation began in space group C2/m with 14 atoms in the primitive cell, and didn't keep that symmetry.", "Through its 6 O, Li1 shares edges with 2 V, and corners with 6 Li (Li–O–Li 100 to 102°) and 6 P. Through its 4 O, Li2 shares an edge with 1 P, and corners with 3 Li (Li–O–Li 100 to 102°), 3 V and 2 P. Through its 6 O, V shares edges with 2 Li, and corners with 6 Li and 6 P. Through its 4 O, P shares an edge with 1 Li, and corners with 5 Li and 3 V.", "Occupations of the d shells' natural orbitals, out of 1 for each spin, with U = 1 eV on V: V, majority 0.99 × 2, 0.24, 0.20, 0.14 and minority 0.21, 0.18, 0.09, 0.07, 0.05.", "The electrons with a U may settle in several states, and this is the lowest that a search found in this cell. The orbitals with a U have less symmetry than the starting structure, and the atoms were free to follow."]}, "run_times": {"relaxation_and_ground_state": ["r²SCAN+U single point, 5 runs (spin-polarised): from 4 s to 9 s (both of those: 28 atoms, 24 k-points, light settings) on 16 vCPUs, summing to 30 s.", "r²SCAN+U single point, 14 runs: from 10 s (14 atoms, 48 k-points, light settings) to 1.8 min (28 atoms, 160 k-points, spin-polarised) on 4 vCPUs (Intel Xeon), summing to 5.6 min.", "r²SCAN+U search for the lowest filling of the orbitals, 3 runs (spin-polarised, light settings): from 28 s (28 atoms, 12 k-points) to 43 s (14 atoms, 3×3×3 k-mesh) on 4 vCPUs, summing to 1.8 min.", "r²SCAN+U relaxation, 2 runs (14 atoms, spin-polarised): 42 s (75 k-points, 7 steps) and 97 s (80 k-points, 6 steps) on 4 vCPUs (Intel Xeon).", "r²SCAN+U relaxation (14 atoms, 80 k-points, spin-polarised, 4 steps): 4 s on one H100 GPU.", "r²SCAN+U relaxation, 2 runs (14 atoms, spin-polarised, 2 steps): 15 s (320 k-points) and 17 s (280 k-points) on 16 vCPUs (AMD EPYC).", "r²SCAN+U single point with band energies (28 atoms, 160 k-points, bands at 170 k-points, spin-polarised): 4 s on one H100 GPU.", "r²SCAN+U single point with band energies (28 atoms, 160 k-points, bands at 52 k-points, spin-polarised): 19 s on 16 vCPUs (AMD EPYC).", "Together these used 60 vCPU-minutes and 8 s of an H100."]}}